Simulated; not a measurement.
{"film": "Ni2Al3", "face": "Ni₂Al₃(10-11)", "precursor": "Ni(CH2CHCH2)Cp", "co_reactants": ["Al(CH3)2Cl", "H2"], "abbreviations": {"CpH": "cyclopentadiene, C5H6", "Cp": "cyclopentadienyl, C5H5"}, "about": "A calculated cycle of thermal atomic layer deposition (ALD), in growth on one face of the film itself, so it says nothing of nucleation on another material. Its values are calculated, and use a measurement only where they say so. The precursor and the process may never have been tried, and volatility wasn't calculated. * marks an adsorbed species, (g) a gas and (s) a solid. Formulas show which atoms are joined, and no multiple bonds.", "caveat": "In rev-vdW-DF2's tests of this slab with Cl, CO and an adatom, a finer k-mesh than the energies' moved an energy of adsorption by up to 0.01 eV (0.9%), a wider cell (where the site was the same) by 0.01 eV (0.9%), and more held layers by 0.04 eV (2.9%), where the percentages are of those energies' mean size.", "series": ["Thermal ALD on Ni₂Al₃(10-11) with Al(CH3)2Cl and then H2, in which the metal's precursor changes", "Thermal ALD on Ni₂Al₃(10-11) from Ni(CH2CHCH2)Cp, in which the co-reactant changes", "Thermal ALD from Ni(CH2CHCH2)Cp and Al(CH3)2Cl and then H2, in which the film or its face changes"], "conditions": "Ni(CH2CHCH2)Cp at 10 Pa for 2 s, then Al(CH3)2Cl at 100 Pa for 10 s, then H2 at 100 Pa for 10 s, each followed by 5 s in vacuum. Single Al(CH3)2Cl units are in equilibrium with larger molecules, which are taken to land as such units with no barrier.", "method": {"slab": "The slab was cut from the crystal at rev-vdW-DF2's lattice (a = 4.023, c = 4.895 Å), and is 8.5 Å thick, with its lowest 56% of atoms held and Al outermost. In rev-vdW-DF2 it had the lowest surface energy of 27 endings of 9 low-index faces that aren't polar, each in its smallest cell, at chemical potentials midway between those of the film's equilibria with its two neighbouring solids.", "dft": "Plane-wave PAW DFT in our DFT code. Each adsorbed fragment and each step was calculated alone on a slab about 11 to 14 Å wide. Learned potentials proposed poses and paths, and rev-vdW-DF2 gave the structures and the adsorbates' harmonic vibrations. r²SCAN+rVV10, optB88-vdW and RPBE are single points on those. optB88-vdW is close kin to rev-vdW-DF2, so their agreement shows little. RPBE has no dispersion, and can leave a molecule unbound on those structures, which acts as a false barrier to its landing, so its kinetics means little for bulky precursors.", "network": "The steps were listed by rule: the loss of each ligand, the scissions of small fragments, chosen transfers of H and of ligands, and the ways to volatile products. A step outside that list may be faster. A metal complex or silane that any of our cycles doses is taken only in the pose in which it lands, even where a step makes it on the face. Some have a form that is lower by 0.2 to about 2 eV, so such a step can be far too slow. A larger ligand breaks down only by the one or two routes that a rough search with the learned potential PET-MAD found easiest, and takes H in one order. That choice matters: for one Ru precursor, adding other cycles' carbon fragments cut the growth 7 to 600 times, and the precursor's own deposition thousands of times. The co-reactant by itself runs on all this cycle's steps, which depend on the precursor's ligands, so its own deposit, and whether growth counts as self-limited, can differ greatly between cycles on one face.", "rates": "Harmonic transition-state theory, on the adsorbates' own modes less a saddle's lowest, with those under 50 cm⁻¹ raised to that, and ideal gases with their full entropy. There's no tunnelling, and equivalent paths count once. Diffusion and a molecule's landing in its adsorbed state are assumed to have no barrier. An atom joins or leaves a solid, with no barrier, as a bare adatom. On a flat face a lone one usually lies well above the solid, so the last ligand may leave more easily at a real step or island. A metal atom can also do so with one of the face's O, as at a kink, and in a further run with one halogen. Either can give etching, which may or may not be real. Where DFT's layers of a compound film's own elements, or of Al or Zn, gather into islands, atoms also pass straight between those and the solids, which can speed etching as well as growth, though a step's values are a lone adatom's. Other atoms first have to leave theirs.", "simulation": "Our own mean-field rate equations, with 15 sites a nm² and nothing fitted to measurements, ran from the clean face for up to 100 cycles. Residues can go on building up for thousands, so even a growth that isn't marked as still changing may later fall, or stop. By-products never return, one with a metal, Si or B but no C or H leaves no faster than its vapour pressure in that functional allows (where it isn't also a reactant, and the calculated solids and 100 Pa of O2 can make it up; RPBE's is often many powers of ten above the others', and can give false etching), and the face keeps its structure. In a cycle, residues stay on top and block the face, and a solid that their chemical potentials favour is only noted. The precursor was also run by itself, on the steps that all its cycles on this face share, and once more with its metal's carbides, nitrides, oxides and phosphides free to grow and one atomic layer of the film within reach. Any carbon of its own can also become graphite, with no barrier, in a third such run, and in no other. In those three its own O, and its N except on a nitride, are crowded as its other fragments are. No other solid has a surface of its own, so the model can miss the growth of an oxide that ends a real window. The cycles ended sooner only where they repeated exactly, or were very slow to integrate. Any others are marked as still changing if their deposit varied by over 5% plus 0.005 atoms a nm² in the last 30, unless they swing. A swing's mean can depend on the time steps. The metal and each calculated compound of the film's two elements can grow, with no barrier to nucleation or to mixing, though a bare metal atom reaches a compound only through its pure solid, and one atomic layer of the earlier film can react in each cycle, or in the whole of a reactant's run by itself. Many windows rest on that depth. Bare foreign adatoms that are under 1e-20 a site name no solid, unless the face also holds islands of them, or bare carbon chains.", "crowding": "A fragment's binding weakens as in DFT's layers of it, or of one with the same two or more atoms other than H, and steeply beyond the densest, which a small cell can make too sharp for a large ligand. Any other, and NH3, is raised by the layer's spreading pressure times its van der Waals footprint, and if it's volatile by at most its binding. Any attraction in DFT's layers is left out, unless single atoms gather into islands. A gas with a calculated vapour pressure counts as volatile above 1e-4 Pa, a sharp switch that can itself start or stop the growth. Only this cycle's own layers lend their curves, so another cycle on this face may crowd the same fragment differently. A molecule that may lie on top of the layer takes almost no room, so one that evaporates slowly can pile up past a layer. A metal complex's saddle is raised as its reactants are, and any other by the mean of its two sides. There are no hydrogen bonds between unlike species, so NH3 and H2O are hindered too much. In 5678 of our rev-vdW-DF2 calculations of a fragment or a saddle in a layer of another, made after this rule was chosen, the mean rise was 0.52 eV, and 0.80 eV by this rule, whose mean error was 0.50 eV (77% of the rises' mean size). 40% of those layers were of O, CO, Cl or F, and 75% on pure metals. A full layer can jam, since a step's products need their whole size in it, which can give a false lack of growth. Growth can be very sensitive to those sizes: making one residue 7% smaller cut one cycle's a hundredfold, and giving fragments that differ only in H their own sizes, in place of one, moved some onsets by over 200 K, in several functionals alike. The model also assumes that H crowds only H, that bare metal atoms crowd only each other, that a co-reactant's own O, N, halogen, Si, B, Al or Zn species crowd only each other (but for O beside a halide or oxide precursor), and that all the rest crowd each other. In DFT's layers those groups do crowd each other. The assumption stands in for a real layer's defects and for reactions on top of it, so the groups' amounts can add up to more than a real face holds. One further run has a single group. Where a layer was calculated in two cells, and its lone fragment binds more strongly in the wider one than in the narrower, that gain is left out, as is any smaller repulsion."}, "checks_against_measurements": ["This model missed our pass mark against published processes (70% of each outcome right, and temperatures within 50 K, better than guessing their median and 75% in order). So did an earlier version, whose cases guided its changes. It ran at its own doses, on flat faces, and is fitted to no case, but wasn't built blind to any. Growth counted, self-limited or not, at any temperature that the paper tried, unless one foreign solid stayed favoured. The figures are rev-vdW-DF2's. Its new cases are too few for a pass. Of 6 processes that grew the metal, it grew it in 3, but all of those are just old cases with one more dose. In 6 that grew an oxide or a nitride, it grew no metal, but nothing else either. For 7 precursors, its temperatures of decomposition were a mean 219 K from the published ones (42% of the absolute temperature; +162 K with its sign), or 120 K (23%; +40 K) if their carbon can become graphite, against 85 K for guessing their median. Many of the published ones are only upper bounds, and one is disputed. On the old cases, which are no test of the changes, it grew the metal in 19 of the 24 that did (RPBE in 4, and rev-vdW-DF2 in 2 if every adsorbate crowds every other), and wrongly in 3 of the 11 that didn't. It was off by 78 K (16%; +58 K) in 18 lowest reported temperatures of growth, against 47 K for guessing, and by 267 K (50%; +255 K) in 8 of decomposition, or 126 K (24%; +37 K) with graphite, against 86 K. Temperatures outside 50 to 650 °C count as those ends, and without graphite 9 of the 15 precursors didn't decompose below 650 °C. Most of the processes that grew the metal burn the ligands of Ru, Rh or Ir, and none confirms the model's growth from a chloride, or of a silicide or an aluminide.", "The model also missed our pass mark on published processes for Co, Cu, Ni, Pt, W and four nitrides, with no silicide or aluminide among them. They were listed beforehand, but the model was then changed after runs on closely related cycles, and a few weren't calculated. In rev-vdW-DF2 it grew the metal in 13 of 15 that did (7 if every adsorbate crowds every other, and 4 in RPBE), though two of those were only a Cu precursor's own decomposition. The count stayed at 13 until more of nitrogen's steps were added, which made it 14, but that came after these results had been seen, so the gain is no test. It grew the metal in just 2 of 12 more that had been set aside as poorer tests. It grew a conducting nitride in 2 of 10 that did, and only from 450 °C. Of 28 that gave an oxide, another nitride or nothing, it wrongly grew the conductor in 11 (4 with that crowding), and nothing in 14. With O₂ or O₃ as the only co-reactant, all 12 processes of Co, Cu, Ni and W really gave oxides, but it gave the metal in 7. It was off by a mean 122 K (23% of the absolute temperature; +89 K with its sign) in 11 lowest reported temperatures of growth, most of all on the nitrides, against 79 K for guessing their median. In 11 temperatures of decomposition, many only bounds and none on Cu or Ni, it was off by 264 K (51%; +264 K), or 135 K (26%; +84 K) with graphite, against 66 K. Those figures count as 650 °C the 2 that didn't grow below that, and the 7 that didn't decompose (1 with graphite).", "Against the tabulated enthalpies of 26 whole reactions of 12 precursors (halides, carbonyls and RuO₄), for each molecule of precursor, the mean absolute error was 1.57 eV (47% of the mean size) in rev-vdW-DF2, 1.59 (47%) in r²SCAN+rVV10, 1.94 (57%) in optB88-vdW and 1.76 (52%) in RPBE. Every one was too far uphill in every method, so the methods' spread doesn't show this error. VASP repeated three of them in all but RPBE, and was a further 0.05 to 0.36 eV uphill (2% to 13% of the error). In rev-vdW-DF2, 93 differences between them of over 0.3 eV (5.1 on average) were 15% off, and 95% had the right sign. So rev-vdW-DF2 missed our pass mark (0.5 eV and 15%). For 3 that burn two precursors' ligands, the mean absolute error was 5.53 eV (8.9% of the mean size) in rev-vdW-DF2, 4.46 (7.1%) in r²SCAN+rVV10, 5.67 (9.1%) in optB88-vdW and 4.88 (7.8%) in RPBE. So rev-vdW-DF2 missed our pass mark (the same).", "Against 15 barriers of small molecules on Ru, Rh, Ir and NiAl, derived from measurements (three are those of functionals that match molecular beams, one of them RPBE), the mean absolute error was 0.41 eV (46% of the mean size) in rev-vdW-DF2, 0.50 (55%) in r²SCAN+rVV10, 0.35 (39%) in optB88-vdW and 0.16 (18%) in RPBE. On average rev-vdW-DF2 put the 7 from the gas 0.56 eV (77%) too low, the 5 splittings on the surface 0.29 eV (31%) too low and the 3 recombinations 0.28 eV (22%) too high. In rev-vdW-DF2, 29 differences between them of over 0.2 eV (0.87 on average) were 58% off, and 86% had the right sign. So rev-vdW-DF2 missed our pass mark (0.2 eV and 25%, with differences under 50% off and 85% right in sign). RPBE met it. Trends between faces are barely tested. No measured case had a halogen, a precursor or a large ligand, or was on Mo or a silicide.", "Against 9 binding energies of H, O and small molecules on Ru, Rh and Ir, derived from measurements, the mean absolute error was 0.33 eV (29% of the mean size) in rev-vdW-DF2, 0.49 (43%) in r²SCAN+rVV10, 0.33 (29%) in optB88-vdW and 0.29 (25%) in RPBE. In rev-vdW-DF2, all of them were too strong. RPBE's error is mostly that of NH₃ and two alkanes, which it binds too weakly or not at all. In rev-vdW-DF2, 7 differences between them of over 0.2 eV (0.61 on average) were 25% off, and 100% had the right sign. So rev-vdW-DF2 missed our pass mark (0.2 eV and 25%, with differences under 50% off and 85% right in sign). Trends between faces are barely tested. No measured case had a halogen, a precursor or a large ligand, or was on Mo or a compound."], "this_network": {"fragments": 88, "steps": {"with a saddle": 125, "with no saddle on their lowest proposed path": 1, "with an estimated top": 4, "dropped, since a fragment of theirs falls apart by itself": 1}, "layers": 14}, "how_steps_are_given": "All are for the bare face, and count from reactants that lie apart, so crowding changes them. A rate is the constant times each reactant's coverage, and a landing's is for one site at its dose's pressure. The lists of fastest steps rank only scissions, chosen transfers and desorption, and not additions or most other reverse steps, which may be faster.", "cycle": {"simulation": "rev-vdW-DF2's at 400 °C", "outcome": "the cycles deposit an excess of the co-reactant's metal, with solid C favoured; the co-reactant by itself, from the clean face, goes on depositing its own metal", "route": "A closed route for one unit of film, which doesn't run at any useful rate. It's pieced together from the commonest steps in any of that simulation's cycles, with a preference for taking up a co-reactant and for ordinary by-products.", "net": {"reaction": "2 Ni(CH2CHCH2)Cp(g) + 7 [Al(CH3)2Cl]2(g) + 17/2 H2(g) → Ni2Al3(s) + 2 Al(CH2CHCH2)(CH3)2(g) + 2 AlCp(g) + 7 Al(CH3)Cl2(g) + 17 CH4(g)", "electronic energy, and free energy at 200, 300 and 400 °C with each gas at 1 bar, in eV": {"rev-vdW-DF2": [-3.86, -9.67, -11.05, -12.36], "r²SCAN+rVV10": [-3.31, -9.12, -10.5, -11.81], "optB88-vdW": [-3.02, -8.83, -10.21, -11.52], "RPBE": [-6.64, -12.45, -13.83, -15.14]}, "by_other_methods": {"about": "Enthalpy at 298 K, partly from measurement. The gases and the solid's free atoms are in each method, in Gaussians, with rev-vdW-DF2's vibrations. The atoms condense by their elements' measured enthalpies of sublimation (CRC Handbook, 2000), and a compound forms from its elements in rev-vdW-DF2. It has no spin–orbit coupling, whose lowering of a heavy atom would put deposition further downhill. No rate or simulation uses it. Against the tabulated enthalpies of 12 reductions of gaseous halides and oxides by H₂, the mean absolute error was 0.46 eV (20% of the mean size) in ωB97M-V, 0.55 (23%) in ωB97M(2) and 0.35 (15%) in CCSD(T). So ωB97M-V missed our pass mark (0.5 eV and 15%). On the 26 reactions by which the slabs' methods were checked, the mean absolute error was 0.72 eV (21% of the mean size) in ωB97M-V, 0.85 (25%) in ωB97M(2) and 0.32 (9.4%) in CCSD(T). On the 3 that burn ligands, the mean absolute error was 1.68 eV (2.7% of the mean size) in ωB97M-V, 1.68 (2.7%) in ωB97M(2) and 0.32 (2.1%) in CCSD(T) (on the 1 that gave a value). No scored case had Rh or Ir. The double hybrid ωB97M(2) can break down on Ni and Co complexes: it gives 4.0 eV for Ni(CO)4 → Ni + 4 CO, over twice CCSD(T)'s 1.9. No scored case had Co.", "enthalpy_at_25_°C_eV": {"CCSD(T)": -1.21, "ωB97M-V": -3.06, "ωB97M(2)": 0.42}}}, "doses": [{"dose": "Ni(CH2CHCH2)Cp", "sum": "4 Al(s) + 2 Ni(CH2CHCH2)Cp(g) + 3 Al* → Ni2Al3(s) + 2 AlCp(g) + 2 Al(CH2CHCH2)*", "steps": [{"step": "Ni(CH2CHCH2)Cp(g) → Ni(CH2CHCH2)(Cp)*", "times": "2", "rev-vdW-DF2": [-1.16, 0.0, 3.8, 3.8, 3.7], "r²SCAN+rVV10": [-1.26, 0.0, 3.8, 3.8, 3.7], "optB88-vdW": [-1.27, 0.0, 3.8, 3.8, 3.7], "RPBE": [-0.37, 0.0, 3.1, 2.6, 2.2]}, {"step": "Ni(CH2CHCH2)(Cp)* → Ni(Cp)* + CH2CHCH2*", "times": "2", "rev-vdW-DF2": [-3.51, 0.29, 9.8, 10.3, 10.7], "r²SCAN+rVV10": [-3.61, 0.4, 8.7, 9.4, 9.9], "optB88-vdW": [-3.54, 0.31, 9.6, 10.2, 10.6], "RPBE": [-3.1, 0.65, 6.0, 7.2, 8.0], "bonds_at_the_saddle": "Ni–C 2.21 Å", "log10_prefactor": 12.9}, {"step": "Ni(Cp)* → Ni* + (Cp)*", "times": "2", "rev-vdW-DF2": [0.71, 1.43, -2.2, 0.2, 2.0], "r²SCAN+rVV10": [1.11, 1.73, -5.3, -2.4, -0.2], "optB88-vdW": [0.59, 1.36, -1.5, 0.8, 2.5], "RPBE": [0.89, 1.75, -5.6, -2.6, -0.4], "bonds_at_the_saddle": "Ni–C 2.28 Å", "log10_prefactor": 12.8}, {"step": "Al(s) → Al*", "times": "4", "reaction_energy_eV": {"rev-vdW-DF2": -0.08, "r²SCAN+rVV10": 0.0, "optB88-vdW": -0.17, "RPBE": -0.1}}, {"step": "Al* + (Cp)* → Al(Cp)*", "times": "2", "rev-vdW-DF2": [0.81, 2.4, 4.5, 5.9], "r²SCAN+rVV10": [0.78, 2.4, 4.4, 5.8], "optB88-vdW": [0.85, 1.06, 2.3, 4.3, 5.8], "RPBE": [0.25, 0.9, 4.0, 5.7, 7.0], "bonds_at_the_saddle": "Al–C 2.46 Å", "log10_prefactor": 13.7}, {"step": "Al(Cp)* → AlCp(g)", "times": "2", "rev-vdW-DF2": [1.69, 1.69, -1.4, 1.5, 3.6], "r²SCAN+rVV10": [1.94, 1.94, -4.0, -0.6, 1.7], "optB88-vdW": [1.69, 1.69, -1.4, 1.6, 3.6], "RPBE": [1.34, 1.34, 2.4, 4.6, 6.2], "log10_prefactor": 16.4}, {"step": "Al* + CH2CHCH2* → Al(CH2CHCH2)*", "times": "2", "rev-vdW-DF2": [0.68, -0.8, 1.6, 3.3], "r²SCAN+rVV10": [0.66, 1.48, -2.9, -0.1, 1.8], "optB88-vdW": [0.7, 1.3, -0.9, 1.5, 3.2], "RPBE": [0.65, 1.39, -1.9, 0.7, 2.5], "bonds_at_the_saddle": "Al–C 3.66 Å", "log10_prefactor": 12.9}, {"step": "Ni* → Ni(s)", "times": "2", "reaction_energy_eV": {"rev-vdW-DF2": 0.06, "r²SCAN+rVV10": -0.2, "optB88-vdW": 0.13, "RPBE": 0.2}}, {"step": "3/4 Ni(s) + Al* → 1/4 Ni3Al4(s)", "times": "8/3", "reaction_energy_eV": {"rev-vdW-DF2": -1.03, "r²SCAN+rVV10": -1.13, "optB88-vdW": -0.97, "RPBE": -0.96}}, {"step": "2 Ni3Al4(s) + Al* → 3 Ni2Al3(s)", "times": "1/3", "reaction_energy_eV": {"rev-vdW-DF2": -0.41, "r²SCAN+rVV10": -0.43, "optB88-vdW": -0.48, "RPBE": -0.31}}]}, {"dose": "Al(CH3)2Cl", "sum": "10 Al(s) + 7 [Al(CH3)2Cl]2(g) + 2 Al(CH2CHCH2)* → 2 Al(CH2CHCH2)(CH3)2(g) + 7 Al(CH3)Cl2(g) + 17 Al(CH3)*", "steps": [{"step": "[Al(CH3)2Cl]2(g) → 2 Al(CH3)2Cl*", "times": "7", "rev-vdW-DF2": [-2.13, 0.0, 4.4, 2.6, 1.0], "r²SCAN+rVV10": [-2.23, 0.0, 4.7, 3.8, 2.2], "optB88-vdW": [-2.18, 0.0, 4.5, 3.0, 1.4], "RPBE": [-0.93, 0.0, 1.1, -0.5, -1.6]}, {"step": "Al(CH3)2Cl* → Al(CH3)Cl* + CH3*", "times": "14", "rev-vdW-DF2": [-0.25, 10.4, 10.8, 11.1], "r²SCAN+rVV10": [-0.2, 0.25, 10.3, 10.7, 11.0], "optB88-vdW": [-0.27, 10.5, 10.9, 11.2], "RPBE": [-0.36, 0.26, 10.1, 10.6, 10.9], "bonds_at_the_saddle": "Al–C 2.73 Å", "log10_prefactor": 12.9}, {"step": "Al(CH2CHCH2)* + CH3* → Al(CH2CHCH2)(CH3)*", "times": "2", "rev-vdW-DF2": [0.2, 0.86, 2.9, 4.4, 5.5], "r²SCAN+rVV10": [0.11, 0.96, 1.8, 3.5, 4.8], "optB88-vdW": [0.85, 3.0, 4.5, 5.6], "RPBE": [0.26, 0.98, 1.5, 3.3, 4.5], "bonds_at_the_saddle": "Al–C 2.78 Å", "log10_prefactor": 11.9}, {"step": "Al(CH2CHCH2)(CH3)* + CH3* → Al(CH2CHCH2)(CH3)2*", "times": "2", "rev-vdW-DF2": [0.33, 4.6, 5.8, 6.7], "r²SCAN+rVV10": [0.35, 0.69, 4.4, 5.7, 6.6], "optB88-vdW": [0.32, 0.7, 4.2, 5.5, 6.5], "RPBE": [0.43, 0.84, 2.8, 4.4, 5.5], "bonds_at_the_saddle": "Al–C 2.55 Å", "log10_prefactor": 11.7}, {"step": "Al(CH2CHCH2)(CH3)2* → Al(CH2CHCH2)(CH3)2(g)", "times": "2", "rev-vdW-DF2": [2.23, 2.23, -4.7, -0.6, 2.3], "r²SCAN+rVV10": [2.38, 2.38, -6.3, -1.9, 1.2], "optB88-vdW": [2.28, 2.28, -5.2, -1.0, 1.9], "RPBE": [1.09, 1.09, 7.4, 9.4, 10.8], "log10_prefactor": 19.0}, {"step": "Al(CH3)Cl* → Al(CH3)* + Cl*", "times": "7", "rev-vdW-DF2": [-0.47, 0.03, 12.2, 12.3, 12.3], "r²SCAN+rVV10": [-0.56, 0.0, 12.6, 12.6, 12.6], "optB88-vdW": [-0.46, 0.04, 12.1, 12.1, 12.2], "RPBE": [-0.53, 0.02, 12.2, 12.3, 12.3], "bonds_at_the_saddle": "Al–Cl 2.71 Å", "log10_prefactor": 12.5}, {"step": "Al(CH3)Cl* + Cl* → Al(CH3)Cl2*", "times": "7", "rev-vdW-DF2": [-0.18, 0.2, 10.6, 11.0, 11.2], "r²SCAN+rVV10": [-0.21, 0.24, 10.2, 10.6, 10.9], "optB88-vdW": [-0.22, 0.16, 10.9, 11.3, 11.5], "RPBE": [-0.1, 0.25, 10.1, 10.5, 10.9], "bonds_at_the_saddle": "Al–Cl 3.44 Å", "log10_prefactor": 12.7}, {"step": "Al(CH3)Cl2* → Al(CH3)Cl2(g)", "times": "7", "rev-vdW-DF2": [2.36, 2.36, -7.4, -3.2, -0.2], "r²SCAN+rVV10": [2.47, 2.47, -8.5, -4.1, -1.0], "optB88-vdW": [2.45, 2.45, -8.3, -3.9, -0.9], "RPBE": [1.61, 1.61, 0.7, 3.5, 5.4], "log10_prefactor": 17.6}, {"step": "Al(s) → Al*", "times": "10", "values": "as above"}, {"step": "Al* + CH3* → Al(CH3)*", "times": "10", "rev-vdW-DF2": [0.22, 0.93, 2.7, 4.4, 5.6], "r²SCAN+rVV10": [0.18, 0.99, 2.1, 3.9, 5.2], "optB88-vdW": [0.22, 0.98, 2.2, 4.0, 5.2], "RPBE": [0.11, 1.04, 1.6, 3.5, 4.8], "bonds_at_the_saddle": "Al–C 2.46 Å", "log10_prefactor": 12.6}]}, {"dose": "H2", "sum": "17 Al(CH3)* + 17/2 H2(g) → 14 Al(s) + 3 Al* + 17 CH4(g)", "steps": [{"step": "H2(g) → H2*", "times": "17/2", "rev-vdW-DF2": [-0.05, 0.0, 5.8, 5.7, 5.7], "r²SCAN+rVV10": [-0.05, 0.0, 5.8, 5.7, 5.7], "optB88-vdW": [-0.06, 0.0, 5.8, 5.7, 5.7], "RPBE": [0.01, 0.01, 5.8, 5.7, 5.7]}, {"step": "H2* → 2 H*", "times": "17/2", "rev-vdW-DF2": [-0.8, 0.24, 8.2, 8.4, 8.6], "r²SCAN+rVV10": [-0.92, 0.27, 7.9, 8.2, 8.4], "optB88-vdW": [-0.87, 0.26, 8.0, 8.3, 8.5], "RPBE": [-0.73, 0.32, 7.3, 7.7, 8.0], "bonds_at_the_saddle": "H–H 0.92 Å", "log10_prefactor": 10.6}, {"step": "Al(CH3)* + H* → Al* + CH4*", "times": "17", "rev-vdW-DF2": [0.25, 1.81, -6.1, -2.7, -0.4], "r²SCAN+rVV10": [0.35, 1.92, -7.2, -3.7, -1.2], "optB88-vdW": [0.31, 1.93, -7.3, -3.8, -1.3], "RPBE": [0.19, 1.82, -6.2, -2.8, -0.4], "bonds_at_the_saddle": "Al–C 2.22 Å, C–H 1.50 Å", "log10_prefactor": 13.2}, {"step": "CH4* → CH4(g)", "times": "17", "rev-vdW-DF2": [0.13, 0.13, 11.2, 11.2, 11.2], "r²SCAN+rVV10": [0.14, 0.14, 11.1, 11.2, 11.2], "optB88-vdW": [0.16, 0.16, 10.8, 11.0, 11.0], "RPBE": [-0.05, 0.0, 13.0, 12.8, 12.6], "log10_prefactor": 12.4}, {"step": "Al* → Al(s)", "times": "14", "reaction_energy_eV": {"rev-vdW-DF2": 0.08, "r²SCAN+rVV10": 0.0, "optB88-vdW": 0.17, "RPBE": 0.1}}]}]}, "competing_reactions": {"fastest_steps_of_each_reactant_and_ligand": {"Ni(CH2CHCH2)(Cp)*": [{"step": "Ni(CH2CHCH2)(Cp)* → Ni(cyclo[CCHCHCHCH])(CH2CHCH2)* + H*", "note": "Its top isn't a converged saddle, but is held where a learned potential's was.", "rev-vdW-DF2": [-2.56, 0.03, 12.1, 12.1, 12.1], "r²SCAN+rVV10": [-2.62, 0.09, 11.5, 11.6, 11.7], "optB88-vdW": [-2.61, 0.02, 12.1, 12.2, 12.2], "RPBE": [-1.93, 0.24, 9.9, 10.3, 10.6], "log10_prefactor": 12.4}, {"step": "Ni(CH2CHCH2)(Cp)* → Ni(Cp)* + CH2CHCH2*", "values": "as above"}, {"step": "Ni(CH2CHCH2)(Cp)* → Ni(CH2CHCH)(Cp)* + H*", "rev-vdW-DF2": [-2.32, 0.53, 8.1, 9.0, 9.6], "r²SCAN+rVV10": [-2.32, 0.6, 7.4, 8.4, 9.1], "optB88-vdW": [-2.44, 0.56, 7.8, 8.7, 9.4], "RPBE": [-1.79, 0.62, 7.2, 8.3, 9.0], "bonds_at_the_saddle": "C–H 1.65 Å", "log10_prefactor": 13.7}, {"step": "Ni(CH2CHCH2)(Cp)* → Ni(CH2CHCH2)Cp(g)", "rev-vdW-DF2": [1.16, 1.16, 5.3, 7.4, 8.8], "r²SCAN+rVV10": [1.26, 1.26, 4.2, 6.4, 8.0], "optB88-vdW": [1.27, 1.27, 4.2, 6.4, 8.0], "RPBE": [0.37, 0.37, 13.0, 13.1, 13.1], "log10_prefactor": 17.6}], "Al(CH3)2Cl*": [{"step": "Al(CH3)2Cl* → Al(CH3)Cl* + CH3*", "values": "as above"}, {"step": "Al(CH3)2Cl* → Al(CH3)2* + Cl*", "rev-vdW-DF2": [-0.07, 0.26, 10.1, 10.5, 10.9], "r²SCAN+rVV10": [-0.16, 0.26, 10.1, 10.5, 10.9], "optB88-vdW": [-0.02, 0.28, 9.8, 10.3, 10.7], "RPBE": [-0.14, 0.25, 10.1, 10.6, 10.9], "bonds_at_the_saddle": "Al–Cl 3.00 Å", "log10_prefactor": 12.8}, {"step": "Al(CH3)2Cl* → Al(CH3)2Cl(g)", "rev-vdW-DF2": [1.71, 1.71, 0.4, 3.4, 5.5], "r²SCAN+rVV10": [1.84, 1.84, -1.0, 2.3, 4.5], "optB88-vdW": [1.76, 1.76, -0.1, 3.0, 5.1], "RPBE": [0.93, 0.93, 8.6, 10.2, 11.3], "log10_prefactor": 18.4}], "H2*": [{"step": "H2* → H2(g)", "rev-vdW-DF2": [0.05, 0.05, 11.5, 11.4, 11.3], "r²SCAN+rVV10": [0.05, 0.05, 11.5, 11.4, 11.3], "optB88-vdW": [0.06, 0.06, 11.3, 11.3, 11.2], "RPBE": [-0.01, 0.0, 12.1, 11.9, 11.8], "log10_prefactor": 11.8}, {"step": "H2* → 2 H*", "values": "as above"}], "CH2CHCH2*": [{"step": "CH2CHCH2* → CH2CHCH* + H*", "rev-vdW-DF2": [0.15, 1.32, 1.0, 3.2, 4.8], "r²SCAN+rVV10": [0.07, 1.4, 0.2, 2.6, 4.2], "optB88-vdW": [0.13, 1.33, 1.0, 3.2, 4.8], "RPBE": [0.14, 1.32, 1.0, 3.2, 4.8], "bonds_at_the_saddle": "C–H 1.60 Å", "log10_prefactor": 14.8}], "(Cp)*": [{"step": "(Cp)* → cyclo[CCHCHCHCH]* + H*", "rev-vdW-DF2": [0.04, 1.57, -2.0, 0.7, 2.6], "r²SCAN+rVV10": [0.0, 1.54, -1.6, 1.0, 2.9], "optB88-vdW": [-0.01, 1.61, -2.4, 0.3, 2.3], "RPBE": [-0.03, 1.7, -3.4, -0.5, 1.6], "bonds_at_the_saddle": "C–H 1.53 Å", "log10_prefactor": 14.5}, {"step": "(Cp)* → CHCHCHCHCH*", "rev-vdW-DF2": [0.2, 1.62, -3.2, -0.3, 1.7], "r²SCAN+rVV10": [0.08, 1.6, -3.1, -0.2, 1.8], "optB88-vdW": [0.13, 1.63, -3.4, -0.4, 1.7], "RPBE": [0.31, 1.69, -4.0, -1.0, 1.2], "bonds_at_the_saddle": "C–C 2.15 Å", "log10_prefactor": 13.9}], "CH3*": [{"step": "CH3* → CH2* + H*", "rev-vdW-DF2": [-0.02, 1.44, -1.7, 0.7, 2.4], "r²SCAN+rVV10": [0.0, 1.56, -2.9, -0.3, 1.5], "optB88-vdW": [-0.07, 1.49, -2.2, 0.3, 2.1], "RPBE": [0.02, 1.5, -2.4, 0.2, 1.9], "bonds_at_the_saddle": "C–H 1.63 Å", "log10_prefactor": 13.4}, {"step": "CH3* → CH3(g)", "rev-vdW-DF2": [2.63, 2.63, -11.2, -6.5, -3.3], "r²SCAN+rVV10": [2.53, 2.53, -10.2, -5.7, -2.6], "optB88-vdW": [2.64, 2.64, -11.3, -6.7, -3.4], "RPBE": [2.27, 2.27, -7.3, -3.3, -0.6], "log10_prefactor": 16.6}]}, "the_precursor_alone": {"gases_given_off_less_taken_up_per_nm2": {"H2(g)": 5.0, "Ni(CH2CHCH2)Cp(g)": -2.7, "C2H2(g)": 0.44, "CH3CHCH2(g)": 0.12, "AlCp(g)": 0.06}, "left_on_each_nm2": {"cyclo[CCCHCHCH]*": 2.6, "CHCHCH*": 0.87, "CHCHCHCH*": 0.64, "Al(CH2CHCH2)*": 0.22, "CHCHCC*": 0.12, "CH2CCH*": 0.11}, "one_of_its_routes": "Ni2Al3(s) + Ni(CH2CHCH2)Cp(g) → 3 NiAl(s) + cyclo[CCCHCHCH]* + CHCHCH* + 2 H2(g)", "steps": [{"step": "Ni(CH2CHCH2)Cp(g) → Ni(CH2CHCH2)(Cp)*", "values": "as above"}, {"step": "Ni(CH2CHCH2)(Cp)* → Ni(cyclo[CCHCHCHCH])(CH2CHCH2)* + H*", "values": "as above"}, {"step": "Ni(cyclo[CCHCHCHCH])(CH2CHCH2)* → Ni(CH2CHCH2)* + cyclo[CCHCHCHCH]*", "rev-vdW-DF2": [-0.26, 0.42, 8.8, 9.5, 10.1], "r²SCAN+rVV10": [0.52, 7.8, 8.7, 9.3], "optB88-vdW": [-0.3, 0.34, 9.7, 10.3, 10.7], "RPBE": [-0.46, 0.34, 9.7, 10.2, 10.6], "bonds_at_the_saddle": "Ni–C 3.25 Å", "log10_prefactor": 13.2}, {"step": "cyclo[CCHCHCHCH]* → cyclo[CCCHCHCH]* + H*", "rev-vdW-DF2": [-0.36, 1.36, 0.0, 2.3, 3.9], "r²SCAN+rVV10": [-0.53, 1.3, 0.6, 2.8], "optB88-vdW": [-0.41, 1.38, -0.2, 2.1, 3.7], "RPBE": [-0.24, 1.52, -1.7, 0.9, 2.7], "bonds_at_the_saddle": "C–H 1.65 Å", "log10_prefactor": 14.2}, {"step": "Ni(CH2CHCH2)* → Ni* + CH2CHCH2*", "rev-vdW-DF2": [0.06, 0.85, 3.9, 6.5], "r²SCAN+rVV10": [0.36, 1.11, 1.1, 3.1, 4.6], "optB88-vdW": [-0.05, 0.74, 5.0, 6.4, 7.3], "RPBE": [0.15, 0.87, 3.6, 6.4], "bonds_at_the_saddle": "Ni–C 3.35 Å", "log10_prefactor": 12.9}, {"step": "CH2CHCH2* → CH2CHCH* + H*", "values": "as above"}, {"step": "CH2CHCH* → CHCHCH* + H*", "rev-vdW-DF2": [-0.25, 1.1, 4.8, 6.1], "r²SCAN+rVV10": [-0.31, 1.26, 1.3, 3.4, 4.9], "optB88-vdW": [-0.31, 1.07, 3.4, 5.1, 6.3], "RPBE": [-0.08, 1.21, 1.9, 3.9, 5.3], "bonds_at_the_saddle": "C–H 1.71 Å", "log10_prefactor": 14.5}, {"step": "2 H* → H2*", "times": "2", "rev-vdW-DF2": [0.8, 2.4], "r²SCAN+rVV10": [0.92, 1.19, 0.9], "optB88-vdW": [0.87, 1.13, 1.5, 5.0], "RPBE": [0.73, 2.3], "bonds_at_the_saddle": "H–H 0.92 Å", "log10_prefactor": 13.4}, {"step": "H2* → H2(g)", "times": "2", "values": "as above"}, {"step": "Ni* → Ni(s)", "values": "as above"}, {"step": "Ni2Al3(s) → 2 NiAl(s) + Al*", "reaction_energy_eV": {"rev-vdW-DF2": 0.41, "r²SCAN+rVV10": 0.47, "optB88-vdW": 0.44, "RPBE": 0.33}}, {"step": "1/3 Ni(s) + Al* → 1/3 NiAl3(s)", "times": "3", "reaction_energy_eV": {"rev-vdW-DF2": -0.47, "r²SCAN+rVV10": -0.54, "optB88-vdW": -0.41, "RPBE": -0.43}}, {"step": "1/2 NiAl3(s) → 1/2 NiAl(s) + Al*", "times": "2", "reaction_energy_eV": {"rev-vdW-DF2": 0.09, "r²SCAN+rVV10": 0.14, "optB88-vdW": 0.04, "RPBE": 0.05}}]}, "by_thermodynamics": {"Ni(CH2CHCH2)Cp": {"reaction": "Ni2Al3(s) + Ni(CH2CHCH2)Cp(g) → 3 NiAl(s) + 11/2 C(s) + 5/2 CH4(g)", "electronic energy, and free energy at 200, 300 and 400 °C with each gas at 1 bar, in eV": {"rev-vdW-DF2": [-5.21, -6.0, -6.15, -6.29], "r²SCAN+rVV10": [-5.39, -6.18, -6.33, -6.47], "optB88-vdW": [-5.21, -6.0, -6.15, -6.29], "RPBE": [-4.42, -5.21, -5.36, -5.5]}}, "Al(CH3)2Cl": {"reaction": "Al(CH3)2Cl(g) → 1/6 Al4C3(s) + 1/3 AlCl3(s) + 3/2 CH4(g)", "electronic energy, and free energy at 200, 300 and 400 °C with each gas at 1 bar, in eV": {"rev-vdW-DF2": [-1.28, -1.12, -1.09, -1.06], "r²SCAN+rVV10": [-1.42, -1.27, -1.24, -1.2], "optB88-vdW": [-1.3, -1.15, -1.12, -1.08], "RPBE": [-0.7, -0.54, -0.51, -0.48]}}, "H2": "none"}, "decomposition_in_the_gas": {"method": "Single points in Gaussian bases in our DFT code, on PBE0-D3(BJ) structures, for the single steps that a search with the learned potential OrbMol-v2 found likeliest. Saddles have transition-state theory's rates, and bonds that break without one a ceiling, from rejoining at every collision. The rates are for 10 Pa of the vapour in 100 Pa of N2, and are forward ones alone, so less is lost where the products rejoin. Surfaces, chains and routes of several steps aren't counted, and can be far faster. Against 5 measured rates of silanes' and aluminium alkyls' eliminations at high pressure, the rates were off by a mean factor of 18.1 in ωB97M-V, 19.8 in PBE0-D3(BJ) and 86.0 in r²SCAN-D4. As free-energy barriers, in ωB97M-V, 8 differences between them of over 0.2 eV (0.68 on average) were 29% off, and 100% had the right sign. So ωB97M-V missed our pass mark (tenfold, with differences under 50% off and 85% right in sign). No transition metal's rate was checked, nor the slowing at low pressure. These rates aren't in the simulation.", "Ni(CH2CHCH2)Cp": {"fastest_at_400_°C": "Ni(CH2CHCH2)Cp → NiHCp + CH2CCH2", "doubts": ["Some of these results are doubtful; see the notes after them."], "log10 of a ceiling on the calculated channels' forward rate per second at 200, 300 and 400 °C": {"ωB97M-V": [-7.3, -2.6, 0.7], "PBE0-D3(BJ)": [-8.6, -3.6, -0.2], "r²SCAN-D4": [-12.4, -6.8, -2.9], "ωB97M(2)": [-23.1, -15.6, -10.4], "CCSD(T)": [-15.0, -8.9, -4.7]}, "notes_on_the_results": {"doubts": ["The fastest channel, Ni(CH2CHCH2)Cp → NiHCp + CH2CCH2, needs a change of spin, so its real rate may be lower by many powers of ten.", "ωB97M-V's energy of Ni(CH2CHCH2)Cp → NiHCp + CH2CCH2 is 70 kJ/mol below CCSD(T)'s 337 (both electronic), so the main value is unsure.", "The energy of Ni(CH2CHCH2)Cp → NiHCp + CH2CCH2 by ωB97M(2) lies 97 kJ/mol outside the other functionals' 267 to 313 (all electronic). Either side may be wrong."]}}, "Al(CH3)2Cl": {"fastest_at_400_°C": "Al(CH3)2Cl → Al(CH3)Cl + CH3", "doubts": ["Some of these results are doubtful; see the notes after them."], "log10 of a ceiling on the calculated channels' forward rate per second at 200, 300 and 400 °C": {"ωB97M-V": [-21.8, -14.8, -9.9], "PBE0-D3(BJ)": [-19.4, -12.7, -8.2], "r²SCAN-D4": [-18.0, -11.5, -7.2], "ωB97M(2)": [-21.3, -14.4, -9.6], "CCSD(T)": [-20.6, -13.8, -9.1]}, "notes_on_the_results": {"doubts": ["The splitting of Al2(CH3)4Cl2 isn't counted as decomposition. The total lacks their reactions with each other, and the oligomers' own channels."]}}, "H2": {"fastest_at_400_°C": "H2 → 2 H", "log10 of a ceiling on the calculated channels' forward rate per second at 200, 300 and 400 °C": {"ωB97M-V": [-39.8, -31.6, -25.8], "PBE0-D3(BJ)": [-38.0, -30.1, -24.5], "r²SCAN-D4": [-39.4, -31.3, -25.6], "ωB97M(2)": [-39.8, -31.6, -25.8], "CCSD(T)": [-40.2, -31.9, -26.1]}}}}, "simulated_growth": {"about": "Simulated every 25 °C. Growth is the metal's atoms a nm² in the last cycle, and counts from 0.15. It's unlimited, as in chemical vapour deposition, if it's over 30 or if a dose of the precursor by itself still deposits over a quarter as much after 200 to 1,900 s of it, on the shared steps, which lack any traps or routes that this cycle's add. That deposit may then still be changing, by tenfold or more. What one reactant deposits otherwise is named at about that share, and etching is a net loss of the metal. Such rates assume an endless supply of gas. Self-limited growth needn't be saturated, since the cycle may clear the residues that stop a reactant by itself. A window is where growth is self-limited, the metal's share of the deposit is within 9 at.% of the film's, the precursor doesn't go on depositing with its residues, and no foreign solid is named. One is named only if it's favoured at the end of every dose (in unlimited growth, of the precursor's), among the elements and the incomplete set of compounds, nearly all binary, that were calculated. The face also has to hold over one atom a nm² of each of its foreign elements, even if only in whole ligands, so a solid may be favoured within a window too. Of several, the one that gains most for each of its atoms is named, though another may be more stable. All four functionals put every checked deposition from a halide, a carbonyl or RuO4 too far uphill, by about half of its enthalpy's mean size, so a lack of growth, or etching, may be false even where they agree.", "doubt": "Any metal from the precursor by itself grows at this compound face's rates, though it would soon cover the face, so such growth may be false. The precursor's carbon has no sink in the model's main runs, so any that stays shuts the face, and limits the growth by assumption. A lack of deposition by the precursor alone, or a window's upper end, is therefore no sign that it's stable. Only bare C atoms and chains become graphite, so any other fragments can jam the face, and delay that by over 100 K.", "rev-vdW-DF2": {"outcomes": {"50 °C": "no growth of Ni2Al3", "75 to 275 °C": "no growth of Ni2Al3, with solid C favoured", "300 to 325 °C": "no growth of Ni2Al3, with solid C favoured; the co-reactant by itself, from the clean face, goes on depositing its own metal", "350 to 475 °C": "the cycles deposit an excess of the co-reactant's metal, with solid C favoured; the co-reactant by itself, from the clean face, goes on depositing its own metal", "500 °C": "the cycles deposit an excess of the co-reactant's metal, off the film's composition, with solid C favoured; the co-reactant by itself, from the clean face, goes on depositing its own metal", "525 to 575 °C": "the cycles deposit an excess of the co-reactant's metal, off the film's composition, with solid Al4C3 favoured; the co-reactant by itself, from the clean face, goes on depositing its own metal", "625 to 650 °C": "unlimited growth, off the film's composition, with solid C favoured; the co-reactant by itself, from the clean face, goes on depositing its own metal"}, "°C": [100, 150, 200, 250, 350], "Ni in a cycle": [0, 0, 0.0058, 0, 0, 0, 0], "Al in a cycle": [0, 0, 0.0091, 0, 0.038], "Ni from the precursor alone, with no sink for its carbon": [0.017, 0, 0, 0, 0, 0, -0.011], "Ni from the precursor alone, if its residues can form solids, and its carbon graphite, with no barrier": [0.017, 0, 0, 0, 0, 0, -0.011], "atoms from Al(CH3)2Cl alone, in one dose after a long exposure of the clean face": [0, 0, 0, 0, 0.64, 7.2, 44], "still_changing_in_the_last_cycle": "225 and 300 °C", "at_325_°C_where_the_cycles_give_no_growth": {"most_limiting_step": "None was found within a few cycles, but making cyclo[CCHCHCHCH]* + H* → (Cp)* ten times faster both ways helps later. Over the last 20 of 200 more cycles the mean growth is 0.00041 with that haste, and 0.00023 without. No other step was followed so long."}}, "r²SCAN+rVV10": {"outcomes": {"50 to 75 °C": "no growth of Ni2Al3", "100 °C": "no growth of Ni2Al3, with solid Al4C3 favoured", "125 to 250 °C": "no growth of Ni2Al3, with solid C favoured", "275 °C": "no growth of Ni2Al3, with solid C favoured; the co-reactant by itself, from the clean face, goes on depositing its own metal", "300 to 475 °C": "the cycles deposit an excess of the co-reactant's metal, with solid C favoured; the co-reactant by itself, from the clean face, goes on depositing its own metal", "500 to 550 °C": "the cycles deposit an excess of the co-reactant's metal, off the film's composition, with solid Al4C3 favoured; the co-reactant by itself, from the clean face, goes on depositing its own metal", "625 to 650 °C": "unlimited growth, off the film's composition, with solid C favoured; the co-reactant by itself, from the clean face, goes on depositing its own metal"}, "°C": [100, 150, 200, 250, 350], "Ni in a cycle": [0, 0, 0, 0, 0, 0, 0], "Al in a cycle": [0, 0, 0.0052], "Ni from the precursor alone, with no sink for its carbon": [0, 0, 0, 0, 0, 0], "Ni from the precursor alone, if its residues can form solids, and its carbon graphite, with no barrier": [0, 0, 0, 0, 0, 0], "atoms from Al(CH3)2Cl alone, in one dose after a long exposure of the clean face": [0, 0, 0, 0.058, 1.7, 84, 470], "still_changing_in_the_last_cycle": "225 to 325 °C", "at_275_°C_where_the_cycles_give_no_growth": {"most_limiting_step": "The face is still slowly filling with C, of which the doses remove less than they bring."}}, "optB88-vdW": {"outcomes": {"50 to 75 °C": "no growth of Ni2Al3", "100 to 275 °C": "no growth of Ni2Al3, with solid C favoured", "300 to 350 °C": "no growth of Ni2Al3, with solid C favoured; the co-reactant by itself, from the clean face, goes on depositing its own metal", "375 to 400 °C": "the cycles deposit an excess of the co-reactant's metal, with solid C favoured; the co-reactant by itself, from the clean face, goes on depositing its own metal", "425 to 475 °C": "no growth of Ni2Al3, with solid C favoured; the co-reactant by itself, from the clean face, goes on depositing its own metal", "500 °C": "growth, off the film's composition, with solid Al4C3 favoured; the co-reactant by itself, from the clean face, goes on depositing its own metal", "525 to 575 °C": "the cycles deposit an excess of the co-reactant's metal, off the film's composition, with solid Al4C3 favoured; the co-reactant by itself, from the clean face, goes on depositing its own metal", "625 to 650 °C": "unlimited growth, off the film's composition, with solid C favoured; the co-reactant by itself, from the clean face, goes on depositing its own metal"}, "°C": [100, 150, 200, 250, 350], "Ni in a cycle": [0, 0, 0, 0, 0, 0, 0], "Al in a cycle": [0, 0, 0.016, 0.011], "Ni from the precursor alone, with no sink for its carbon": [0, 0.013, 0, 0, 0, 0, 0], "Ni from the precursor alone, if its residues can form solids, and its carbon graphite, with no barrier": [0, 0.013, 0, 0, 0, 0, 0], "atoms from Al(CH3)2Cl alone, in one dose after a long exposure of the clean face": [0, 0, 0, 0, 0.47, 35], "at_350_°C_where_the_cycles_give_no_growth": {"most_limiting_step": "The face is still slowly filling with C, of which the doses remove less than they bring."}}, "RPBE": {"outcomes": {"50 to 125 °C": "no growth of Ni2Al3", "150 to 225 °C": "no growth of Ni2Al3, with solid C favoured", "250 to 275 °C": "no growth of Ni2Al3, with solid C favoured; the co-reactant by itself, from the clean face, goes on depositing its own metal", "300 to 650 °C": "the cycles deposit an excess of the co-reactant's metal, with solid C favoured; the co-reactant by itself, from the clean face, goes on depositing its own metal"}, "°C": [100, 150, 200, 250, 350], "Ni in a cycle": [0, 0, 0, 0, 0, 0, 0.016], "Al in a cycle": [0, -0.014, 0.0057, 0, 23], "Ni from the precursor alone, with no sink for its carbon": [0, 0, 0, 0.0058, 0, 0.0056, -0.0099], "Ni from the precursor alone, if its residues can form solids, and its carbon graphite, with no barrier": [0, 0, 0, 0.0058, 0, 0.012, 0], "atoms from Al(CH3)2Cl alone, in one dose after a long exposure of the clean face": [0, 0, 0, 0.27, 2.3, 47, 230], "still_changing_in_the_last_cycle": "225 and 400 to 425 °C", "at_275_°C_where_the_cycles_give_no_growth": {"most_limiting_step": "The face is still slowly filling with C, of which the doses remove less than they bring."}}, "rev-vdW-DF2, if every adsorbate crowds every other": {"50 to 75 °C": "no growth of Ni2Al3", "100 to 475 °C": "no growth of Ni2Al3, with solid C favoured", "500 to 525 °C": "self-limited growth, with solid C favoured", "550 to 650 °C": "unlimited growth, with solid C favoured"}, "rev-vdW-DF2, if a metal atom can join or leave the film with one halogen, as at a kink": {"50 °C": "no growth of Ni2Al3", "75 to 275 °C": "no growth of Ni2Al3, with solid C favoured", "300 to 325 °C": "no growth of Ni2Al3, with solid C favoured; the co-reactant by itself, from the clean face, goes on depositing its own metal", "350 to 475 °C": "the cycles deposit an excess of the co-reactant's metal, with solid C favoured; the co-reactant by itself, from the clean face, goes on depositing its own metal", "500 °C": "the cycles deposit an excess of the co-reactant's metal, off the film's composition, with solid C favoured; the co-reactant by itself, from the clean face, goes on depositing its own metal", "525 to 575 °C": "the cycles deposit an excess of the co-reactant's metal, off the film's composition, with solid Al4C3 favoured; the co-reactant by itself, from the clean face, goes on depositing its own metal", "625 to 650 °C": "unlimited growth, off the film's composition, with solid C favoured; the co-reactant by itself, from the clean face, goes on depositing its own metal"}}, "one_simulated_cycle": {"about": "Only the largest amounts are given.", "doses": [{"dose": "Ni(CH2CHCH2)Cp", "gases_given_off_less_taken_up": {"CH3(g)": 0.051, "Al(CH3)3(g)": 0.051}, "left_after_its_purge": {"Al(CH3)*": 2.4}, "change_in_solids": {"Al(s)": 0.17}}, {"dose": "Al(CH3)2Cl", "gases_given_off_less_taken_up": {"Al(CH3)2Cl(g)": -2700, "Al(CH3)Cl2(g)": 1400, "Al(CH3)3(g)": 1400, "CH3(g)": 52, "AlCl(g)": 13, "[Al(CH3)2Cl]2(g)": -0.08}, "left_after_its_purge": {"Al(CH3)*": 4.8, "C*": 0.09}, "change_in_solids": {"Al(s)": 7.0}}, {"dose": "H2", "gases_given_off_less_taken_up": {"CH4(g)": 0.71, "H2(g)": -0.64, "AlH(CH3)2(g)": 0.34, "Al(CH3)3(g)": 0.27, "CH3(g)": 0.16}, "left_after_its_purge": {"Al(CH3)*": 2.6}, "change_in_solids": {"Al(s)": 1.7}}]}, "simulated_window_up_to_400_°C": {"rev-vdW-DF2": "none", "r²SCAN+rVV10": "none", "optB88-vdW": "none", "RPBE": "none", "agreement": "No functional has one.", "rev-vdW-DF2, if every adsorbate crowds every other": "none", "rev-vdW-DF2, if a metal atom can join or leave the film with one halogen, as at a kink": "none"}}